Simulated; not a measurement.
{"formula": "Cs2Ca2Be3F12", "space_group": "P2_13", "property": "elastic stiffness", "method": {"name": "r²SCAN, from the stresses under strains of about 1% with the atoms relaxed, at 0 K", "program": "dft", "known_error": "In our tests of r²SCAN on semiconductors and insulators without moments, the bulk modulus was typically 6% from the measured one (167 crystals), and the shear modulus 4%, mostly too high (57)."}, "notes": ["The constants are the independent ones, in Voigt's notation.", "The first three moduli are a polycrystal's, as Hill's means of Reuss's and Voigt's bounds, and they give the sound speeds and the Debye temperature. The hydrostatic bulk modulus is a single crystal's, in the limit of zero pressure. The minimum conductivity is Cahill's estimate of what vibrations alone would carry in the same solid fully disordered, at high temperature, and isn't the crystal's.", "An elastically stable crystal can still have unstable vibrations.", "The remaining notes are on the crystal's structure and ground state.", "The gap of a halide in r²SCAN is typically 25 to 35% too narrow, by our tests."], "values": {"bulk_modulus_GPa": 29.5, "shear_modulus_GPa": 19.0, "young_modulus_GPa": 47.0, "poisson_ratio": 0.23, "elastically_stable": true, "elastic_constants_GPa": {"C11": 57.5, "C12": 15.5, "C44": 17.8}, "density_g_per_cm3": 3.31, "hydrostatic_bulk_modulus_GPa": 29.5, "bulk_modulus_bounds_GPa": [29.5, 29.5], "shear_modulus_bounds_GPa": [18.9, 19.1], "universal_anisotropy_index": 0.03, "bulk_over_shear_modulus": 1.55, "young_moduli_along_x_y_z_GPa": [50.9, 50.9, 50.9], "linear_compressibilities_along_x_y_z_per_TPa": [11.3, 11.3, 11.3], "longitudinal_sound_speed_km_per_s": 4.07, "transverse_sound_speed_km_per_s": 2.4, "mean_sound_speed_km_per_s": 2.66, "debye_temperature_K": 315, "minimum_lattice_thermal_conductivity_W_per_m_K": 0.78}, "structure": {"cell": {"a": 10.644}, "sites": [["Cs", "4a", 0.0633, 0.0633, 0.0633], ["Cs", "4a", 0.2944, 0.2944, 0.2944], ["Ca", "4a", 0.5808, 0.5808, 0.5808], ["Ca", "4a", 0.8424, 0.8424, 0.8424], ["Be", "12b", 0.0311, 0.7382, 0.1247], ["F", "12b", 0.0032, 0.1004, 0.3475], ["F", "12b", 0.022, 0.9429, 0.7926], ["F", "12b", 0.012, 0.8175, 0.246], ["F", "12b", 0.0801, 0.169, 0.7496]], "relaxed_in": "r²SCAN", "starting_structure": "a measured one from the Crystallography Open Database"}, "ground_state": {"method": "r²SCAN", "program": "dft", "energy_above_hull_meV_per_atom": 0, "magnetic_order": "none"}, "run_times": {"this_property": ["r²SCAN relaxation in a fixed cell for the elastic constants, 3 runs (76 atoms, 3×3×3 k-mesh): from 26 s (2 steps) to 2.0 min (5 steps) on 16 vCPUs (AMD EPYC), summing to 4.4 min."]}}